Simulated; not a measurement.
{"formula": "Ca2PbSnS4", "space_group": "P2/m", "property": "spin–orbit splittings at the band edges", "method": {"name": "r²SCAN with spin–orbit coupling", "program": "dft", "known_error": "In our tests on 11 semiconductors with no atom heavier than tellurium, r²SCAN's split-off energies were typically 5% under the measured ones (in Carrier and Wei, arXiv:cond-mat/0403409), while its gaps are usually too narrow, and its spin splittings have had only one test against measurement (Sakano et al., arXiv:1205.3005)."}, "notes": ["The bands, and so the gap, were made self-consistent with spin–orbit coupling, with no atom moved.", "The crystal has an inversion, which with time reversal keeps every level twofold, so no band's spins are split.", "Coordinates of k are in the reciprocal axes of the conventional cell.", "The remaining notes are on the crystal's structure and ground state.", "Without spin–orbit coupling, the gap in r²SCAN of a compound of Pb, Bi or Po can be far wider than the real one, as it is in PbTe and Bi₂Te₃.", "With spin–orbit coupling a gap in r²SCAN is usually too narrow, so it needn't be nearer the real one than the gap without."], "values": {"r²SCAN_gap_without_the_coupling_eV": 1.78, "r²SCAN_gap_with_the_coupling_eV": 1.52, "valence_top_at": "zone-boundary point k = (0, 0, 0.5)", "conduction_bottom_at": "zone-boundary point k = (0, 0, 0.5)", "valence_spin_splitting_meV": 0, "valence_spin_splitting_coefficient_α_eV_Å": 0, "conduction_spin_splitting_meV": 0, "conduction_spin_splitting_coefficient_α_eV_Å": 0}, "structure": {"cell": {"a": 7.094, "b": 4.097, "c": 7.186, "beta": 109.22}, "sites": [["Ca", "1a", 0, 0, 0], ["Ca", "1e", 0.5, 0.5, 0], ["Pb", "1f", 0, 0.5, 0.5], ["Sn", "1g", 0.5, 0, 0.5], ["S", "2m", 0.2576, 0, 0.7644], ["S", "2n", 0.2487, 0.5, 0.2377]], "relaxed_in": "r²SCAN", "starting_structure": "a calculated one from the Alexandria database"}, "ground_state": {"method": "r²SCAN", "program": "dft", "energy_above_hull_meV_per_atom": 59, "magnetic_order": "none"}, "notes_on_the_results": {"notes": ["Without the coupling, neither edge is a threefold level that lies clear of the other bands, so no split-off energy is given."]}, "run_times": {"this_property": ["r²SCAN+SOC single point with band energies (8 atoms, 54 k-points, with a search for the band edges over many further k-points): 12 s on 16 vCPUs (Intel Xeon)."]}}